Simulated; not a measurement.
{"formula": "C11H8Br3HgN3O", "space_group": "C2/m", "property": "Bader charges", "method": {"name": "r²SCAN+rVV10, with Bader's analysis of the density", "program": "our DFT code", "known_error": "In our tests on over 100 crystals, our DFT code's and VASP's mean charges of an element differed by 0.01 e in the median, and by about 0.3 e at most, in perchlorates, where our DFT code's match a calculation with all the electrons."}, "notes": ["Sites are numbered by element in the order of the structure's list, and are given only where an element's atoms differ by 0.05 e or more.", "A Bader charge is not an oxidation state: in a salt it's usually smaller, and in an alloy it also counts how the atoms share the space.", "Our own script averages the atoms' charges, and gives any maximum of the density on a bond between two like atoms of a non-metal or metalloid to those atoms.", "The values leave out spin–orbit coupling.", "The remaining notes are on the crystal's structure and ground state.", "In a crystal of molecules, the gap in r²SCAN+rVV10 was typically 35 to 45% narrower than by G₀W₀ in our tests."], "values": {"mean_charges_e": {"Hg": 0.75, "C": 0.38, "O": -1.21, "N": -1.31, "H": 0.14, "Br": -0.3}, "charges_of_unlike_sites_e": {"C1": -0.02, "C2": 0.0, "C3": 1.57, "C4": 0.56, "C5": -0.01, "C6": 0.4, "C7": 0.56, "C8": -0.12, "C9": 0.03, "C10": 0.56, "C11": 0.62, "N1": -1.3, "N2": -1.33, "N3": -1.28, "H1": 0.07, "H2": 0.14, "H3": 0.12, "H4": 0.06, "H5": 0.47, "H6": 0.1, "H7": 0.07, "H8": 0.1, "Br1": -0.41, "Br2": -0.42, "Br3": -0.08}, "mean_basin_volumes_Å3": {"Hg": 24.3, "C": 9.3, "O": 17.5, "N": 13.8, "H": 6.2, "Br": 37.7}}, "structure": {"cell": {"a": 13.256, "b": 6.418, "c": 17.012, "beta": 103.19}, "sites": [["Hg", "4i", 0.1529, 0, 0.4579], ["C", "4i", 0.135, 0, 0.8563], ["C", "4i", 0.1457, 0, 0.9394], ["C", "4i", 0.1985, 0, 0.1228], ["C", "4i", 0.197, 0, 0.2698], ["C", "4i", 0.2205, 0, 0.8216], ["C", "4i", 0.2454, 0, 0.9895], ["C", "4i", 0.2537, 0, 0.2104], ["C", "4i", 0.3185, 0, 0.8728], ["C", "4i", 0.3323, 0, 0.9558], ["C", "4i", 0.3487, 0, 0.3666], ["C", "4i", 0.4044, 0, 0.3065], ["O", "4i", 0.1039, 0, 0.1024], ["N", "4i", 0.2458, 0, 0.3478], ["N", "4i", 0.2656, 0, 0.0734], ["N", "4i", 0.3572, 0, 0.2292], ["H", "4i", 0.0576, 0, 0.8179], ["H", "4i", 0.0781, 0, 0.9647], ["H", "4i", 0.1131, 0, 0.2546], ["H", "4i", 0.2114, 0, 0.7567], ["H", "4i", 0.3413, 0, 0.1031], ["H", "4i", 0.3871, 0, 0.4301], ["H", "4i", 0.4093, 0, 0.9949], ["H", "4i", 0.4884, 0, 0.3219], ["Br", "4i", 0.0284, 0, 0.6208], ["Br", "4i", 0.3098, 0, 0.5729], ["Br", "4i", 0.4381, 0, 0.8291]], "relaxed_in": "r²SCAN+rVV10", "starting_structure": "a measured one from the Crystallography Open Database"}, "ground_state": {"method": "r²SCAN+rVV10", "program": "our DFT code", "energy_above_hull_meV_per_atom": 271, "magnetic_order": "none"}, "run_times": {"this_property": ["Our DFT code, r²SCAN+rVV10 single point with Bader charges (54 atoms, 60 k-points): 33 s on 16 vCPUs (AMD EPYC)."]}}